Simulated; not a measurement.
{"formula": "Ba6Pt2N", "space_group": "P2_1/c", "property": "relaxed structure and formation energy", "method": {"name": "r²SCAN", "program": "our DFT code", "known_error": "On alloys and other crystals with few anions or none in our tests, it missed measured formation enthalpies by 0.05 eV per atom and volumes by 1.5% on average. Its competing phases and elements may have used any of our builds. Put on one zero, their energies agreed within 0.13 meV per atom in nine of ten, but about one magnetic run in fifty ended in another state."}, "notes": ["A learned potential took the relaxation's first steps, and DFT finished it. No distortion of lower symmetry was looked for, except any that an order of spins or orbitals brings, so the crystal may be unstable against one.", "The values with spin–orbit coupling rest on a further run, with no atom moved. All the others leave it out. In our tests on six compounds, our DFT code and VASP differed by 0.01 eV per atom on average in the coupling's effect on the formation energy.", "The hull is built from a list of measured and predicted phases of these elements, in the same method. Most of those were relaxed by a learned potential and then loosely by DFT, which in a few left the potential's cell as it was.", "In our tests the cohesive energies of 22 transition metals missed by 0.4 eV per atom on average, and a compound carries its elements' errors in proportion.", "The states at the Fermi level are averaged over about 0.1 eV.", "A label such as Ba1 counts that element's sites, in the structure's order.", "The formation energy is relative to bcc Ba, fcc Pt and N₂ molecules.", "Our list of phases has no other structure of this formula, so none was compared."], "structure": {"cell": {"a": 7.45, "b": 8.319, "c": 12.952, "beta": 124.79}, "sites": [["Ba", "4e", 0.1031, 0.0486, 0.2343], ["Ba", "4e", 0.2195, 0.701, 0.0652], ["Ba", "4e", 0.3667, 0.1547, 0.0667], ["Pt", "4e", 0.2915, 0.1078, 0.7515], ["N", "2a", 0, 0, 0]], "relaxed_in": "r²SCAN", "before_relaxation": {"source": "a calculated one from the Alexandria database", "space_group": "P2_1/c", "cell": {"a": 7.495, "b": 8.365, "c": 12.99, "beta": 123.04}, "sites": [["Ba", "4e", 0.0934, 0.048, 0.2318], ["Ba", "4e", 0.2315, 0.7008, 0.0713], ["Ba", "4e", 0.3631, 0.161, 0.0627], ["Pt", "4e", 0.3049, 0.1079, 0.7615], ["N", "2a", 0, 0, 0]]}}, "values": {"formation_energy_eV_per_atom": -0.606, "energy_above_hull_meV_per_atom": 73, "cohesive_energy_eV_per_atom": 3.76, "band_gap_eV": 0.0, "states_at_fermi_level_per_eV_per_atom": 0.73, "unenhanced_sommerfeld_coefficient_mJ_per_K2_per_mol_of_atoms": 1.72, "density_g_per_cm3": 6.19, "volume_Å3_per_atom": 36.63, "magnetic_order": "none", "formation_energy_with_spin_orbit_eV_per_atom": -0.579, "band_gap_with_spin_orbit_eV": 0.0, "states_at_fermi_level_with_spin_orbit_per_eV_per_atom": 0.74, "dimensions_of_bonding": 3, "is_polar": false, "nearest_neighbours_Å": {"Ba–N": 2.68, "Ba–Pt": 3.14}, "neighbours": {"Ba1": "1 N at 2.70 Å and 2 Pt at 3.14 and 3.31 Å", "Ba2": "1 N at 2.83 Å and 3 Pt (1 at 3.35, 1 at 3.40 and 1 at 3.76 Å)", "Ba3": "1 N at 2.68 Å, 3 Pt (1 at 3.16, 1 at 3.39 and 1 at 3.81 Å) and 5 Ba at 3.77 to 3.95 Å", "Pt": "8 Ba at 3.14 to 3.81 Å", "N": "6 Ba (2 at 2.68, 2 at 2.70 and 2 at 2.83 Å) [NBa₆ octahedron]"}, "lowest_mixture_of_other_formulas": [{"formula": "Ba2Pt", "space_group": "R-3m", "share_of_atoms": 0.667, "formation_energy_eV_per_atom": -0.723, "structure_is_from": "Alexandria"}, {"formula": "Ba2N", "space_group": "R-3m", "share_of_atoms": 0.333, "formation_energy_eV_per_atom": -0.59, "structure_is_from": "the Materials Project"}], "energy_above_that_mixture_meV_per_atom": 73}, "notes_on_the_results": {"notes": ["No moments survive from a start with parallel spins."]}, "run_times": {"relaxation_and_ground_state": ["The learned potential PET-MAD, first guess at the structure, which DFT may not use (18 atoms): 11 s on 4 vCPUs (AMD EPYC).", "Our DFT code, r²SCAN single point (18 atoms, 18 k-points, spin-polarised): 81 s on 4 vCPUs (Intel Xeon).", "Our DFT code, r²SCAN single point, 2 runs (18 atoms, 60 k-points, light settings): 16 s and 1.7 min (spin-polarised) on 16 vCPUs (Intel Xeon).", "Our DFT code, r²SCAN relaxation, 2 runs (18 atoms): 31 s (140 k-points, 2 steps) and 35 s (72 k-points, 5 steps) on 16 vCPUs (Intel Xeon).", "Our DFT code, r²SCAN single point with band energies (18 atoms, 72 k-points, bands at 124 k-points): 60 s on 16 vCPUs (Intel Xeon).", "Our DFT code, r²SCAN single point with density of states (18 atoms, 36 k-points, 288-point k-mesh for the density of states): 18 s on 16 vCPUs (AMD EPYC).", "Our DFT code, r²SCAN+SOC single point with density of states (18 atoms, 36 k-points, 288-point k-mesh for the density of states): 64 s on 16 vCPUs (AMD EPYC).", "Together these used 93 vCPU-minutes."]}}